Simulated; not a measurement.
{"formula": "BaAu10Bi", "space_group": "Pmmm", "property": "electric field gradients and quadrupole couplings", "method": {"name": "r²SCAN", "program": "dft", "known_error": "These runs use's own PAW data, which differ from the ground state's."}, "notes": ["Spin–orbit coupling is left out, which can move the gradients at and beside Au and Bi. In our tests it moved some heavy elements' by next to nothing, and Bi's in Bi₂Se₃ by over half."], "caution": "Some of these results are doubtful; see the notes after them.", "structure": {"cell": {"a": 4.586, "b": 5.698, "c": 9.861}, "sites": [["Ba", "1a", 0, 0, 0], ["Au", "1d", 0.5, 0, 0.5], ["Au", "1f", 0.5, 0.5, 0], ["Au", "2q", 0, 0, 0.3426], ["Au", "2r", 0, 0.5, 0.1829], ["Au", "4v", 0.5, 0.2469, 0.2481], ["Bi", "1g", 0, 0.5, 0.5]], "relaxed_in": "r²SCAN", "starting_structure": "a calculated one from the Alexandria database"}, "values": {"sites": {"Ba": {"Vzz_1e21_V_per_m2": 8.03, "asymmetry": 0.2, "isotope": "137Ba", "quadrupole_coupling_size_MHz": 45.8, "highest_NQR_line_MHz": 23.1}, "Au1": {"Vzz_1e21_V_per_m2": 16.8, "asymmetry": 0.75, "isotope": "197Au", "quadrupole_coupling_size_MHz": 222, "highest_NQR_line_MHz": 121}, "Au2": {"Vzz_1e21_V_per_m2": -27.1, "asymmetry": 0.86, "isotope": "197Au", "quadrupole_coupling_size_MHz": 358, "highest_NQR_line_MHz": 200}, "Au3": {"Vzz_1e21_V_per_m2": -22.9, "asymmetry": 0.26, "isotope": "197Au", "quadrupole_coupling_size_MHz": 303, "highest_NQR_line_MHz": 153}, "Au4": {"Vzz_1e21_V_per_m2": -25.0, "asymmetry": 0.1, "isotope": "197Au", "quadrupole_coupling_size_MHz": 330, "highest_NQR_line_MHz": 165}, "Au5": {"Vzz_1e21_V_per_m2": 21.2, "asymmetry": 0.92, "isotope": "197Au", "quadrupole_coupling_size_MHz": 280, "highest_NQR_line_MHz": 159}, "Bi": {"Vzz_1e21_V_per_m2": -25.4, "asymmetry": 0.2, "Vzz_axis": "along a", "isotope": "209Bi", "quadrupole_coupling_size_MHz": 259, "highest_NQR_line_MHz": 43.1}}}, "ground_state": {"method": "r²SCAN", "program": "dft", "energy_above_hull_meV_per_atom": 28, "magnetic_order": "none"}, "notes_on_the_results": {"notes": ["The gradients are for atoms at rest. Vzz is the tensor's principal value of largest size. A coupling is the size of eQVzz/h, for the isotope's tabulated quadrupole moment Q (Stone, IAEA, INDC(NDS)-0833, 2021, and for Bi arXiv:2503.19488). A site's number counts its element's sites in the structure's order.", "By Löwdin's projections in the DFT code, Bi's p orbital along the axis of Vzz holds 1.17 electrons, and the two across it 1.07 each on average. These counts move charge from anions to cations, so they compare only between sites with like neighbours, and to about 0.03 electron. In our tests an imbalance of under 0.2 electron followed the gradient poorly.", "The gradient at Au1, Au2, Au3, Au4 and Au5 is less sure than the known error says. Those of linear gold(I) were 11 to 38% too small, and those of square-planar gold(III) up to 1.9 mm/s off, most of all where the measured one is near zero.", "At Ba, Au1, Au2, Au3, Au4 and Au5, a coarser mesh of k-points may change the gradient by up to a quarter, or by 0.04 × 10²¹ V/m² where it is small.", "Where the asymmetry is near 1, Vzz's sign and axis say little.", "The remaining notes are on the crystal's structure and ground state.", "Spin–orbit coupling takes the ground state's density of states at the Fermi level from 0.32 to 0.42 per eV per atom."]}, "run_times": {"this_property": ["r²SCAN single point with electric field gradients (12 atoms, 770 k-points): 5.3 min on 4 vCPUs (Intel Xeon).", "r²SCAN single point with electric field gradients on a coarser k-mesh as a check (12 atoms, 336 k-points): 87 s on 4 vCPUs (Intel Xeon).", "r²SCAN single point (12 atoms, 336 k-points): 70 s on 4 vCPUs (AMD EPYC).", "Together these used 32 vCPU-minutes."]}}